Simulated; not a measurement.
{"formula": "CuAu2", "space_group": "C2/m", "property": "electric field gradients and quadrupole couplings", "method": {"name": "r²SCAN", "program": "dft", "known_error": "These runs use's own PAW data, which differ from the ground state's."}, "notes": ["The gradients are for atoms at rest. Vzz is the tensor's principal value of largest size. A coupling is the size of eQVzz/h, for the isotope's tabulated quadrupole moment Q (Stone, IAEA, INDC(NDS)-0833, 2021). A site's number counts its element's sites in the structure's order.", "Spin–orbit coupling is left out, which can move the gradients at and beside Au. In our tests it moved some heavy elements' by next to nothing, and Bi's in Bi₂Se₃ by over half."], "caution": "Some of these results are doubtful; see the notes after them.", "structure": {"cell": {"a": 9.434, "b": 2.857, "c": 7.576, "beta": 113.75}, "sites": [["Cu", "4i", 0.185, 0, 0.0877], ["Au", "4i", 0.1654, 0, 0.5918], ["Au", "4i", 0.4993, 0, 0.2113]], "relaxed_in": "r²SCAN", "starting_structure": "a calculated one from the Alexandria database"}, "values": {"sites": {"Cu": {"Vzz_1e21_V_per_m2": -1.2, "asymmetry": 0.0, "isotope": "63Cu", "quadrupole_coupling_size_MHz": 6.41, "highest_NQR_line_MHz": 3.2}, "Au1": {"Vzz_1e21_V_per_m2": 3.67, "asymmetry": 0.03, "Vzz_axis": "at 34° to its shortest bond (to Cu)", "isotope": "197Au", "quadrupole_coupling_size_MHz": 48.6, "highest_NQR_line_MHz": 24.3}, "Au2": {"Vzz_1e21_V_per_m2": 4.06, "asymmetry": 0.19, "Vzz_axis": "at 43° to its shortest bond (to Cu)", "isotope": "197Au", "quadrupole_coupling_size_MHz": 53.7, "highest_NQR_line_MHz": 27.0}}}, "ground_state": {"method": "r²SCAN", "program": "dft", "energy_above_hull_meV_per_atom": 17, "magnetic_order": "none"}, "notes_on_the_results": {"notes": ["By Löwdin's projections in the DFT code, Au1's d orbitals hold 9.77 electrons, and dxy + dx²−y² − (dxz + dyz)/2 − dz² is 0.00, with z along the axis of Vzz; Au2's d orbitals hold 9.77 electrons, and dxy + dx²−y² − (dxz + dyz)/2 − dz² is −0.01, with z along the axis of Vzz. These counts move charge from anions to cations, so they compare only between sites with like neighbours, and to about 0.03 electron. A positive imbalance makes Vzz more positive, but uneven p orbitals, which aren't counted, often outweigh it.", "The gradient at Au1 and Au2 is less sure than the known error says. Those of linear gold(I) were 11 to 38% too small, and those of square-planar gold(III) up to 1.9 mm/s off, most of all where the measured one is near zero.", "At Cu, a coarser mesh of k-points may change the gradient by up to a quarter, or by 0.04 × 10²¹ V/m² where it is small.", "The remaining notes are on the crystal's structure and ground state.", "The crystal lies 17 meV per atom above another structure of this formula, one from Alexandria in space group I4/mmm."]}, "run_times": {"this_property": ["r²SCAN single point with electric field gradients (6 atoms, 4,500 k-points): 25 s on 16 vCPUs (Intel Xeon).", "r²SCAN single point with electric field gradients on a coarser k-mesh as a check (6 atoms, 2,100 k-points): 55 s on 4 vCPUs (Intel Xeon).", "r²SCAN single point (6 atoms, 972 k-points): 52 s on 4 vCPUs (Intel Xeon).", "Together these used 14 vCPU-minutes."]}}